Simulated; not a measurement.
{"formula": "Tl3YI6", "space_group": "C2", "property": "orbital make-up of the electronic states", "method": {"name": "r²SCAN+rVV10, with Löwdin's projections of the states", "program": "our DFT code", "known_error": "In our tests on 61 crystals, our DFT code and VASP agreed within 0.05 eV on a centre and 1 point on a share nine times in ten, but another choice of orbitals often changes a share by 10 to 60% of itself, and typically moves a centre by 0.1 eV, or by 0.3 for an early metal's d and 0.7 for a metal's p."}, "notes": ["Our DFT code projects the states on free atoms' orbitals, made orthogonal by Löwdin's method, and our own script averages over energy, so counts and shares are approximate.", "A shell's centre is the mean energy of the middle 80% of its filled states, over all its element's atoms, and its marks are the means around their 10% and 90% points. Its count includes its share of the bonds, so a formally empty shell has one too.", "Energies are from the valence-band top, and states are counted down to −17 eV. A shell may have gaps between its marks, so its centre is a mean and needn't be a level. Weight in a distant band can pull a mark far out, and the centre too.", "The shares of the highest filled and the lowest empty state are means over any states that are degenerate with them. Those within 0.3 eV can differ, since a flatter band nearby can outweigh that state.", "The rest of the states lies in shells that aren't named, such as most elements' outer s, or in no orbital, as between the atoms. Most metals' empty p shells aren't projected on, so their neighbours' counts and shares take in part of that weight.", "The d shell of Y is wide enough to take in part of the neighbours' states, so its weight in the filled states can be too high.", "These states are calculated without spin–orbit coupling, which would split I 5p and Tl 6p.", "The remaining notes are on the crystal's structure and ground state.", "The gap of a halide in r²SCAN+rVV10 is typically 25 to 35% too narrow, by our tests.", "With spin–orbit coupling a gap in r²SCAN+rVV10 is usually too narrow, so it needn't be nearer the real one than the gap without."], "values": {"filled_shells": {"Tl 6s": {"electrons_per_atom": 2.0, "centre_eV": -4.05, "lower_mark_eV": -5.2, "upper_mark_eV": -0.5}, "Tl 6p": {"electrons_per_atom": 1.0, "centre_eV": null, "lower_mark_eV": null, "upper_mark_eV": -1.2}, "Y 4d": {"electrons_per_atom": 1.8, "centre_eV": null, "lower_mark_eV": null, "upper_mark_eV": -0.9}, "I 5p": {"electrons_per_atom": 5.3, "centre_eV": -1.69, "lower_mark_eV": -3.1, "upper_mark_eV": -0.7}}, "shares_within_0.3_eV_of_the_valence_band_top_percent": {"I 5p": 72, "Tl 6s": 23, "Y 4d": 3, "Tl 6p": 1, "the rest": 1}, "shares_within_0.3_eV_of_the_conduction_band_bottom_percent": {"Tl 6p": 50, "Y 4d": 33, "I 5p": 7, "the rest": 10}, "shares_of_the_highest_filled_state_percent": {"I 5p": 76, "Tl 6s": 22, "Y 4d": 1, "the rest": 1}, "shares_of_the_lowest_empty_state_percent": {"Tl 6p": 78, "I 5p": 6, "Y 4d": 4, "the rest": 12}}, "structure": {"cell": {"a": 8.304, "b": 14.623, "c": 7.904, "beta": 112.82}, "sites": [["Tl", "2a", 0, 0, 0], ["Tl", "2a", 0, 0.3413, 0], ["Tl", "2b", 0, 0.8461, 0.5], ["Y", "2a", 0, 0.6691, 0], ["I", "4c", 0.2145, 0.6677, 0.763], ["I", "4c", 0.2436, 0.8137, 0.2461], ["I", "4c", 0.2358, 0.5255, 0.2515]], "relaxed_in": "r²SCAN+rVV10", "starting_structure": "a calculated one, made by putting other elements into a structure from the Materials Project or the Crystallography Open Database and relaxing it with the learned potential PET-OMat"}, "ground_state": {"method": "r²SCAN+rVV10", "program": "our DFT code", "energy_above_hull_meV_per_atom": 42, "magnetic_order": "none"}, "notes_on_the_results": {"notes": ["Part of Tl 6p lies far down, among the s bands, which pull its lower mark down to −12.0 eV, and can pull its centre too, which comes out at −3.65 eV, so neither is given as a value.", "Part of Y 4d lies far down, among the s bands, which pull its lower mark down to −10.2 eV, and can pull its centre too, which comes out at −2.66 eV, so neither is given as a value.", "The remaining notes are on the crystal's structure and ground state.", "Another structure of this formula, one built by analogy with a form of Tl₃BiI₆, in space group P2_1/c, lies 34 meV per atom below the crystal."]}, "run_times": {"this_property": ["Our DFT code, r²SCAN+rVV10 single point with density of states (10 atoms, 4×4×4 k-mesh, 8×8×8 k-mesh for the density of states): 1.7 min on 16 vCPUs (Intel Xeon)."]}}